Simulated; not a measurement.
{"formula": "Rb2Ti4H3F21", "space_group": "P-1", "property": "orbital make-up of the electronic states", "method": {"name": "r²SCAN, with Löwdin's projections of the states", "program": "our DFT code", "known_error": "In our tests on 61 crystals, our DFT code and VASP agreed within 0.05 eV on a centre and 1 point on a share nine times in ten, but another choice of orbitals often changes a share by 10 to 60% of itself, and typically moves a centre by 0.1 eV, or by 0.3 for an early metal's d and 0.7 for a metal's p."}, "notes": ["Our DFT code projects the states on free atoms' orbitals, made orthogonal by Löwdin's method, and our own script averages over energy, so counts and shares are approximate.", "A shell's centre is the mean energy of the middle 80% of its filled states, over all its element's atoms, and its marks are the means around their 10% and 90% points. Its count includes its share of the bonds, so a formally empty shell has one too.", "What a shell has below the lowest energy that is counted, as in the 2s bands of N, O and F, is left out, so its count can be short.", "Energies are from the valence-band top, and states are counted down to −12 eV, or −17 for Rb 4p. A shell may have gaps between its marks, so its centre is a mean and needn't be a level. Weight in a distant band can pull a mark far out, and the centre too.", "The shares of the highest filled and the lowest empty state are means over any states that are degenerate with them. Those within 0.3 eV can differ, since a flatter band nearby can outweigh that state.", "The rest of the states lies in shells that aren't named, such as most elements' outer s, or in no orbital, as between the atoms. Most metals' empty p shells aren't projected on, so their neighbours' counts and shares take in part of that weight.", "These states are calculated without spin–orbit coupling, which would split Rb 4p.", "The remaining notes are on the crystal's structure and ground state.", "The gap of a halide in r²SCAN is typically 25 to 35% too narrow, by our tests."], "caution": "The crystal's structure or ground state is in some doubt; see the notes after the results.", "values": {"filled_shells": {"Rb 4p": {"electrons_per_atom": 6.0, "centre_eV": -5.79, "lower_mark_eV": -6.0, "upper_mark_eV": -5.2}, "Ti 3d": {"electrons_per_atom": 1.7, "centre_eV": -2.56, "lower_mark_eV": -3.6, "upper_mark_eV": -1.5}, "H 1s": {"electrons_per_atom": 0.2, "centre_eV": -4.59, "lower_mark_eV": -5.1, "upper_mark_eV": -4.1}, "F 2p": {"electrons_per_atom": 5.5, "centre_eV": -1.46, "lower_mark_eV": -3.4, "upper_mark_eV": -0.3}}, "shares_within_0.3_eV_of_the_valence_band_top_percent": {"F 2p": 99}, "shares_within_0.3_eV_of_the_conduction_band_bottom_percent": {"Ti 3d": 83, "F 2p": 15, "the rest": 2}, "shares_of_the_highest_filled_state_percent": {"F 2p": 99}, "shares_of_the_lowest_empty_state_percent": {"Ti 3d": 84, "F 2p": 14, "the rest": 2}}, "structure": {"cell": {"a": 10.182, "b": 10.404, "c": 10.501, "alpha": 89.9, "beta": 66.77, "gamma": 63.43}, "sites": [["Rb", "2i", 0.085, 0.1617, 0.358], ["Rb", "2i", 0.3248, 0.0817, 0.8944], ["Ti", "2i", 0.2006, 0.4015, 0.6067], ["Ti", "2i", 0.2163, 0.692, 0.8356], ["Ti", "2i", 0.3203, 0.5767, 0.2779], ["Ti", "2i", 0.3385, 0.8626, 0.5092], ["H", "2i", 0.1422, 0.4734, 1.0252], ["H", "2i", 0.3474, 0.8146, 0.1142], ["H", "2i", 0.3474, 0.2674, 0.1606], ["F", "2i", -0.0026, 0.5337, 0.6424], ["F", "2i", 0.0075, 0.8218, 0.8767], ["F", "2i", 0.1067, 0.6907, 0.3386], ["F", "2i", 0.1224, 0.979, 0.5651], ["F", "2i", 0.1643, 0.3073, 0.7462], ["F", "2i", 0.1695, 0.6145, 0.9903], ["F", "2i", 0.1411, 0.384, 0.0376], ["F", "2i", 0.2003, 0.5469, 0.7303], ["F", "2i", 0.2385, 0.2704, 0.4702], ["F", "2i", 0.2625, 0.8177, 0.8982], ["F", "2i", 0.2769, 0.507, 0.4545], ["F", "2i", 0.2822, 0.7444, 0.6475], ["F", "2i", 0.33, 0.9126, 0.1205], ["F", "2i", 0.3415, 0.4174, 0.1849], ["F", "2i", 0.3238, 0.7292, 0.3835], ["F", "2i", 0.3593, 0.9592, 0.6325], ["F", "2i", 0.3609, 0.1712, 0.1452], ["F", "2i", 0.3805, 0.6528, 0.1224], ["F", "2i", 0.4003, 0.9436, 0.3621], ["F", "2i", 0.4387, 0.297, 0.558], ["F", "2i", 0.4474, 0.5395, 0.7594]], "relaxed_in": "r²SCAN", "starting_structure": "a calculated one from the Materials Project"}, "ground_state": {"method": "r²SCAN", "program": "our DFT code", "energy_above_hull_meV_per_atom": 0, "magnetic_order": "none"}, "notes_on_the_results": {"notes": ["The highest energy at which Rb 4p holds most of the states is −5.67 eV, and the next band begins 0.80 eV above that.", "The remaining notes are on the crystal's structure and ground state.", "The crystal's relaxation moved far from the starting structure."]}, "run_times": {"this_property": ["Our DFT code, r²SCAN single point with density of states (60 atoms, 3×3×3 k-mesh, 252-point k-mesh for the density of states): 10 min on 16 vCPUs (AMD EPYC)."]}}